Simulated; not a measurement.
{"formula": "MnRuIrSi", "space_group": "F-43m", "property": "altermagnetism and spin splitting", "method": {"name": "r²SCAN", "program": "dft", "known_error": "Its classing of a given order agreed with a second analysis for all 137 antiferromagnets in our tests, so it is as sure as the calculated order and structure."}, "notes": ["The values leave out spin–orbit coupling.", "The remaining notes are on the crystal's structure and ground state.", "r²SCAN can give a metal moments that are too large, or that the real one lacks, and can choose the wrong order."], "caution": "The crystal's structure or ground state is in some doubt; see the notes after the results.", "structure": {"cell": {"a": 5.933}, "sites": [["Mn", "4a", 0, 0, 0], ["Ru", "4c", 0.25, 0.25, 0.25], ["Ir", "4d", 0.75, 0.75, 0.75], ["Si", "4b", 0.5, 0.5, 0.5]], "relaxed_in": "r²SCAN", "starting_structure": "a calculated one from the Alexandria database"}, "values": {"is_altermagnet": false, "largest_spin_moment_within_a_sphere_μB": 3.62}, "ground_state": {"method": "r²SCAN", "program": "dft", "energy_above_hull_meV_per_atom": 10, "magnetic_order": "antiferromagnetic"}, "notes_on_the_results": {"notes": ["In the calculated order, spins are opposed in 1/4 of the Mn–Mn pairs at 4.20 Å and in half at 5.93 Å. The real crystal's pattern can be another.", "It isn't an altermagnet, since a translation takes one spin's atoms to the other's, which makes the two spins' bands the same at every k-point. None of the orders that were searched is one.", "The remaining notes are on the crystal's structure and ground state.", "In its magnetic order, a distortion strains the crystal by up to 0.2% and shifts atoms by up to 0.03 Å, which is averaged out in the structure that is given."]}}